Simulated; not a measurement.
{"formula": "K2SnS6O21", "space_group": "P-3", "property": "lattice thermal conductivity", "of": {"temperature_K": 300}, "method": {"name": "the phonons' Boltzmann equation by relaxation times, with three-phonon and isotope scattering, and wave-like tunnelling between branches, on forces from r²SCAN", "program": "The DFT code and phono3py 4.13, with our own scripts for the force constants", "known_error": "In our tests near 300 K, some in PBEsol, crystals that were too anharmonic for this method or had imaginary modes came out at 0.3 to 4 times the measured value."}, "notes": ["The crystal is taken as perfectly ordered, and any mixing of its elements on one kind of site, as in a solid solution, would usually lower the conductivity, and greatly if their masses differ widely.", "An element's sites are numbered in the order in which the structure lists them.", "Wavevectors q are in the reciprocal axes of the conventional cell.", "The values leave out spin–orbit coupling.", "The remaining notes are on the crystal's structure and ground state.", "The gap in r²SCAN is typically 20 to 30% too narrow, by our tests."], "caution": "Some of these results are doubtful; see the notes after them.", "values": {"conductivity_W_per_m_K": null}, "structure": {"cell": {"a": 9.907, "c": 10.766}, "sites": [["K", "2d", "1/3", "2/3", 0.0591], ["K", "2d", "1/3", "2/3", 0.636], ["Sn", "2c", 0, 0, 0.2595], ["S", "6g", 0.0574, 0.3372, 0.8437], ["S", "6g", 0.1669, 0.8096, 0.3528], ["O", "6g", 0.0024, 0.6658, 0.2995], ["O", "6g", 0.0495, 0.6553, 0.0724], ["O", "6g", 0.053, 0.1836, 0.8557], ["O", "6g", 0.063, 0.1894, 0.3712], ["O", "6g", 0.1505, 0.4342, 0.2602], ["O", "6g", 0.1818, 0.7529, 0.4704], ["O", "6g", 0.2133, 0.4648, 0.8381]], "relaxed_in": "r²SCAN", "starting_structure": "a calculated one from the Materials Project"}, "ground_state": {"method": "r²SCAN", "program": "dft", "energy_above_hull_meV_per_atom": 0, "magnetic_order": "none"}, "notes_on_the_results": {"notes": ["The conductivity isn't settled, since the fitted force constants give imaginary phonons, among them one of 8i cm⁻¹ at q = (2/3, −1/3, 1/4) (in the Brillouin zone of P-3), with 71% of its kinetic energy on O (18% on O3 and 17% on O2), 13% on Sn and 13% on S (11% on S2), which may be the fit's error or a real instability.", "With the imaginary modes simply left out, phono3py gives 0.66 W/(m K) at 300 K, as a mean over directions, with principal values from 0.61 to 0.68. That is by relaxation times and tunnelling, and without four-phonon scattering. It may be far off, and counts as no value. In our test in DFT, five real crystals with modes of up to 110i cm⁻¹ came out at 0.3 to 1.9 times their measured conductivities.", "Its harmonic spectrum, by frozen waves, leaves it unsettled whether any mode is imaginary. The lowest came out at 7i cm⁻¹ at A."]}, "run_times": {"this_property": ["Drawing of randomly displaced supercells: 9 s on 4 vCPUs (AMD EPYC).", "r²SCAN single point, 52 runs: from 11 s (180 atoms, 2 k-points) to 3.0 min (300 atoms, 4 k-points) on 16 vCPUs, summing to 53 min.", "r²SCAN DFPT permittivity and Born charges with their ground state (60 atoms, 12 k-points, further k-points of its own for the field's response): 35 s on 16 vCPUs (AMD EPYC).", "phono3py, harmonic phonons, after a fit of force constants to given forces (60 atoms, 75 q-points): 11 min on 16 vCPUs (AMD EPYC).", "phono3py, phonon Boltzmann transport by relaxation times with three-phonon scattering, after a fit of force constants to given forces (60 atoms, 75 q-points): 13 min on 16 vCPUs (AMD EPYC).", "Together these used 21 vCPU-hours."]}}